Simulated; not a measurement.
{"formula": "Sc4MgIn5", "space_group": "P4/mmm", "property": "altermagnetism and spin splitting", "method": {"name": "r²SCAN", "program": "dft", "known_error": "Its classing of a given order agreed with a second analysis for all 137 antiferromagnets in our tests, so it is as sure as the calculated order and structure."}, "notes": ["The remaining notes are on the crystal's structure and ground state.", "r²SCAN can give a metal moments that are too large, or that the real one lacks, and can choose the wrong order."], "caution": "The crystal's structure or ground state is in some doubt; see the notes after the results.", "structure": {"cell": {"a": 3.199, "c": 21.822}, "sites": [["Sc", "2g", 0, 0, 0.2008], ["Sc", "2g", 0, 0, 0.4004], ["Mg", "1a", 0, 0, 0], ["In", "1d", 0.5, 0.5, 0.5], ["In", "2h", 0.5, 0.5, 0.1003], ["In", "2h", 0.5, 0.5, 0.3004]], "relaxed_in": "r²SCAN", "starting_structure": "a calculated one from the Alexandria database"}, "values": {"is_altermagnet": false, "largest_spin_moment_within_a_sphere_μB": 0.42}, "ground_state": {"method": "r²SCAN", "program": "dft", "energy_above_hull_meV_per_atom": 51, "magnetic_order": "antiferromagnetic", "kind_of_order_is_decided_in_this_method": false}, "notes_on_the_results": {"notes": ["In the calculated order, spins are parallel out to 3.20 Å, and opposed in all of the Sc2–Sc2 pairs at 4.35 Å and in all of the Sc1–Sc2 pairs at 4.36 Å. An element's sites are numbered as they come in the structure. The real crystal's pattern can be another.", "It isn't an altermagnet, since an inversion takes one spin's atoms to the other's, which makes the two spins' bands the same at every k-point. None of the orders that were searched is one.", "The remaining notes are on the crystal's structure and ground state.", "The magnetic order is undecided, since the lowest states are too close to rank with confidence."]}}